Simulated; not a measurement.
{"formula": "BaLu2Si3O10", "space_group": "P2_1/m", "property": "electric field gradients and quadrupole couplings", "method": {"name": "r²SCAN", "program": "dft", "known_error": "In our tests on 74 crystals, 83 quadrupole couplings of various elements lay typically 10% from the measured ones, and within 25% four times in five, though small ones can be far off."}, "notes": ["The gradients are for atoms at rest. Vzz is the tensor's principal value of largest size. A coupling is the size of eQVzz/h, for the isotope's tabulated quadrupole moment Q (Stone, IAEA, INDC(NDS)-0833, 2021). A site's number counts its element's sites in the structure's order.", "Spin–orbit coupling is left out, which can move the gradients at and beside Lu. In our tests it moved some heavy elements' by next to nothing, and Bi's in Bi₂Se₃ by over half.", "The remaining notes are on the crystal's structure and ground state.", "The gap in r²SCAN is typically 20 to 30% too narrow, by our tests."], "caution": "Some of these results are doubtful; see the notes after them.", "values": {"sites": {"Ba": {"Vzz_1e21_V_per_m2": 10.6, "asymmetry": 0.21, "isotope": "137Ba", "quadrupole_coupling_size_MHz": 60.7, "highest_NQR_line_MHz": 30.6}, "Lu": {"Vzz_1e21_V_per_m2": 12.8, "asymmetry": 0.77, "isotope": "175Lu", "quadrupole_coupling_size_MHz": 1079, "highest_NQR_line_MHz": 217}, "Si1": {"Vzz_1e21_V_per_m2": 1.69, "asymmetry": 0.85}, "Si2": {"Vzz_1e21_V_per_m2": 3.38, "asymmetry": 0.71}, "O1": {"Vzz_1e21_V_per_m2": 4.42, "asymmetry": 0.31, "Vzz_axis": "towards a neighbouring Si", "isotope": "17O", "quadrupole_coupling_size_MHz": 2.73, "highest_NQR_line_MHz": 0.805}, "O2": {"Vzz_1e21_V_per_m2": 5.09, "asymmetry": 0.04, "Vzz_axis": "towards a neighbouring Si", "isotope": "17O", "quadrupole_coupling_size_MHz": 3.15, "highest_NQR_line_MHz": 0.946}, "O3": {"Vzz_1e21_V_per_m2": 4.43, "asymmetry": 0.21, "Vzz_axis": "towards a neighbouring Si", "isotope": "17O", "quadrupole_coupling_size_MHz": 2.74, "highest_NQR_line_MHz": 0.816}, "O4": {"Vzz_1e21_V_per_m2": 4.55, "asymmetry": 0.12, "Vzz_axis": "towards a neighbouring Si", "isotope": "17O", "quadrupole_coupling_size_MHz": 2.82, "highest_NQR_line_MHz": 0.842}, "O5": {"Vzz_1e21_V_per_m2": 4.64, "asymmetry": 0.41, "Vzz_axis": "towards a neighbouring Si", "isotope": "17O", "quadrupole_coupling_size_MHz": 2.87, "highest_NQR_line_MHz": 0.836}, "O6": {"Vzz_1e21_V_per_m2": 7.65, "asymmetry": 0.43, "Vzz_axis": "at 22° to its shortest bond (to Si)", "isotope": "17O", "quadrupole_coupling_size_MHz": 4.74, "highest_NQR_line_MHz": 1.38}}}, "structure": {"cell": {"a": 5.363, "b": 12.13, "c": 6.787, "beta": 106.75}, "sites": [["Ba", "2e", 0.2403, 0.25, 0.4811], ["Lu", "4f", 0.1541, 0.6004, 0.1812], ["Si", "2e", 0.421, 0.25, 0.0127], ["Si", "4f", 0.3043, 0.5588, 0.7122], ["O", "2e", 0.1242, 0.25, 0.8644], ["O", "2e", 0.6366, 0.25, 0.8889], ["O", "4f", 0.1035, 0.5474, 0.8535], ["O", "4f", 0.1579, 0.6192, 0.4984], ["O", "4f", 0.4415, 0.0566, 0.6929], ["O", "4f", 0.4538, 0.1427, 0.1637]], "relaxed_in": "r²SCAN", "starting_structure": "a calculated one from the Materials Project"}, "ground_state": {"method": "r²SCAN", "program": "dft", "energy_above_hull_meV_per_atom": 0, "magnetic_order": "none"}, "notes_on_the_results": {"notes": ["By Löwdin's projections, O2's p orbital along the axis of Vzz holds 1.63 electrons, and the two across it 1.75 each on average; O5's p orbital along the axis of Vzz holds 1.62 electrons, and the two across it 1.75 each on average; O6's p orbital along the axis of Vzz holds 1.60 electrons, and the two across it 1.79 each on average. These counts move charge from anions to cations, so they compare only between sites with like neighbours, and to about 0.03 electron. In our tests an imbalance of under 0.2 electron followed the gradient poorly.", "Where the asymmetry is near 1, Vzz's sign and axis say little."]}, "run_times": {"this_property": ["r²SCAN single point with electric field gradients (32 atoms, 105 k-points): 22 s on 16 vCPUs (AMD EPYC).", "r²SCAN single point (32 atoms, 105 k-points): 35 s on 16 vCPUs (AMD EPYC).", "Together these used 15 vCPU-minutes."]}}